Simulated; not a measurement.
{"formula": "BaSnO3", "space_group": "Pm-3m", "property": "relaxed structure and ground state", "method": {"name": "PBE+D3", "program": "dft", "in_general": "The crystal is relaxed with density functional theory in a plane-wave PAW code, using PBE+D3, with spin. That is PBE, a GGA functional, with the D3(BJ) correction for dispersion forces. DFT starts from a learned potential's guess (PET-MAD or PET-OMat) where that lies near the starting structure, and from the starting structure too where the guess goes far. A few collinear magnetic orders are tried wherever a moment survives, and the relaxation keeps the starting symmetry unless such an order lowers it. All this is at 0 K, for perfectly ordered crystals, without zero-point energy, spin–orbit coupling or a Hubbard U."}, "values": {"volume_Å3_per_atom": 14.29, "density_g_per_cm3": 7.07, "formation_energy_eV_per_atom": -2.293, "band_gap_eV": 0.71, "least_direct_gap_eV": 1.2, "magnetic_order": "none"}, "structure": {"cell": {"a": 4.149}, "sites": [["Ba", "1a", 0, 0, 0], ["Sn", "1b", 0.5, 0.5, 0.5], ["O", "3c", 0, 0.5, 0.5]], "relaxed_in": "PBE+D3", "starting_structure": "a measured one from the Crystallography Open Database", "before_relaxation": {"space_group": "Pm-3m", "cell": {"a": 4.108}, "sites": [["Ba", "1a", 0, 0, 0], ["Sn", "1b", 0.5, 0.5, 0.5], ["O", "3c", 0, 0.5, 0.5]]}}, "measured": ["Measured at an unlisted temperature: a = 4.108 Å (Megaw, Proceedings of the Physical Society, London 58, 133, 1946; COD 1538370). Cells that old were often given in kX units, and so may be 0.2% too short. The relaxed volume is 3.0% larger."], "notes_on_the_results": {"notes": ["Relaxed BaSnO₃: space group Pm-3m, 5 atoms in the primitive cell, 14.29 Å³ per atom, 7.07 g/cm³", "Neighbours: Ba has 12 O at 2.93 Å [BaO₁₂ cuboctahedron]. Sn has 6 O at 2.07 Å [SnO₆ octahedron]. O has 2 Sn at 2.07 Å (180° apart) and 4 Ba at 2.93 Å. The shortest Ba–Sn distance is 3.59 Å.", "Formation energy: −2.293 eV per atom, from bcc Ba (space group Im-3m), white Sn (space group I4_1/amd; PBE+D3 puts this form 49 meV per atom lower than grey Sn) and O₂ molecules.", "Magnetism: no moments survive from a start with parallel spins.", "Band gap (PBE+D3): 0.71 eV, indirect, from R to Γ. The least direct gap is 1.20 eV, at Γ."]}, "run_times": {"this_calculation": ["PBE+D3 single point, 2 runs (5 atoms): 1 s (9×9×9 k-mesh) and 2 s (128 k-points, spin-polarised) on 4 vCPUs (Intel Xeon).", "PBE+D3 relaxation (5 atoms, 256 k-points, 4 steps): 3 s on 4 vCPUs (Intel Xeon).", "PBE+D3 single point with band energies, 2 runs (5 atoms, 500 k-points): 1 s (bands at 4 k-points) and 2 s (bands at 79 k-points) on 4 vCPUs (Intel Xeon).", "s-dftd3, D3 dispersion energies at several volumes (5 atoms): 1 s on 4 vCPUs (AMD EPYC).", "Together these used 40 vCPU-seconds."]}}